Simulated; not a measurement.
{"formula": "CuAlO2", "space_group": "R-3m", "property": "self-trapping of a carrier as a small polaron", "of": {"carrier": "hole"}, "method": {"name": "r²SCAN supercell at one k-point, searched from several distortions in PBEsol, with the carrier's self-interaction avoided by taking its energy from an orbital of the distorted, neutral cell and its forces from a run with a twentieth of it", "program": "VASP 6.6.1, with our DFT code for the permittivities", "known_error": "In 34 cases in oxides and halides, of which only three were free holes, it agreed with measurement on whether a carrier traps itself."}, "notes": ["A starting distortion around a single atom was calculated for Cu and O, and for no other element.", "The remaining notes are on the crystal's structure and ground state.", "r²SCAN puts Cu's and Ag's filled d levels too high, so such a compound's gap is typically 0.8 to 1.5 eV too narrow, and can close."], "values": {"trapping_energy_eV": 0.0}, "structure": {"cell": {"a": 2.845, "c": 16.943}, "sites": [["Cu", "3a", 0, 0, 0], ["Al", "3b", 0, 0, 0.5], ["O", "6c", 0, 0, 0.1098]], "relaxed_in": "r²SCAN", "starting_structure": "a calculated one from the Materials Project"}, "ground_state": {"method": "r²SCAN", "program": "our DFT code", "energy_above_hull_meV_per_atom": 0, "magnetic_order": "none"}, "notes_on_the_results": {"notes": ["The supercell has 80 atoms, and its images lie 9.9 Å apart. In that cell, at one mean-value k-point, away from Γ, VASP relaxed five starting distortions with PBEsol, in which none bound the hole, and then the likeliest of them with r²SCAN. In r²SCAN, at that k-point, the undistorted cell's highest filled orbital is 88% on Cu and 12% on O, counting only what lies within spheres about the atoms.", "No self-trapped hole was found. From the likeliest starting structure it spread too far to count as localised in both functionals, even when the forces that it exerts on the atoms were artificially increased. So the trapping energy is given as 0. A large polaron, wider than the cell, isn't ruled out."]}, "run_times": {"this_property": ["Our DFT code, r²SCAN single point (4 atoms, 256 k-points): 4 s on 4 vCPUs (Intel Xeon).", "Our DFT code, r²SCAN DFPT Γ-point phonons, permittivity and Born charges with their ground state (4 atoms, 400 k-points, further k-points of its own for the field's response): 13 s on 4 vCPUs (AMD EPYC)."]}}